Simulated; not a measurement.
{"formula": "K2HAsO4·6H2O", "space_group": "Cc", "property": "infrared spectrum", "method": {"name": "r²SCAN, from the harmonic vibrations at Γ and the Born charges", "program": "dft", "known_error": "In our tests of r²SCAN on 200 measured infrared and Raman lines of 41 crystals, half of the frequencies were within 1.6% and nine in ten within 7%, soft ones worst, but no intensity was compared with a measurement."}, "notes": ["By symmetry, the optical modes are 76A′ + 77A″, seen in both Raman and infrared spectra.", "Only a few kinds of bond are examined in naming a mode's motion, so it may also stretch others.", "The lines are at their harmonic, transverse frequencies. Stability away from Γ wasn't calculated. Intensities are areas, averaged over directions and for a mole of the formula as it's written. A relative one has the largest as 100. Brackets give the direction of the field that is absorbed. Only the main shares of the kinetic energy are given.", "Harmonic stretches of bonds to H lie several per cent above the real ones.", "The remaining notes are on the crystal's structure and ground state.", "The gap in r²SCAN is typically 20 to 30% too narrow, by our tests."], "structure": {"cell": {"a": 9.191, "b": 9.359, "c": 12.602, "beta": 94.16}, "sites": [["K", "4a", 0, 0.1312, 0], ["K", "4a", 0.1235, 0.2521, 0.7133], ["H", "4a", 0.0234, 0.0426, 0.2749], ["H", "4a", 0.0865, 0.2119, 0.4627], ["H", "4a", 0.158, 0.4565, 0.4626], ["H", "4a", 0.2085, 0.4835, 0.0776], ["H", "4a", 0.2255, 0.1249, 0.4848], ["H", "4a", 0.2642, 0.3293, 0.9481], ["H", "4a", 0.2855, 0.1393, 0.1616], ["H", "4a", 0.3038, 0.1367, 0.3339], ["H", "4a", 0.3362, 0.143, 0.0469], ["H", "4a", 0.3594, 0.2079, 0.8979], ["H", "4a", 0.3678, 0.4692, 0.2637], ["H", "4a", 0.3983, 0.0633, 0.64], ["H", "4a", 0.4267, 0.0346, 0.3831], ["As", "4a", 0.0802, 0.339, 0.2497], ["O", "4a", 0.026, 0.3651, 0.3735], ["O", "4a", 0.1303, 0.141, 0.5121], ["O", "4a", 0.1486, 0.1741, 0.237], ["O", "4a", 0.1866, 0.4701, 0.2107], ["O", "4a", 0.2373, 0.4944, 0.004], ["O", "4a", 0.2632, 0.2288, 0.9241], ["O", "4a", 0.3665, 0.1093, 0.1187], ["O", "4a", 0.3804, 0.1277, 0.3917], ["O", "4a", 0.4214, 0.1637, 0.6629], ["O", "4a", 0.4681, 0.4586, 0.295]], "relaxed_in": "r²SCAN", "starting_structure": "a calculated one from the Materials Project"}, "values": {"infrared_active_lines": 153, "strongest_line_cm-1": 3224, "its_intensity_km_per_mol": 3491, "total_intensity_km_per_mol": 24424, "highest_polar_longitudinal_frequency_cm-1": 3579, "lines": [{"frequency_cm-1": 42, "symmetry": "A″ (∥ b)", "relative_intensity": 0, "raman_active": true, "kinetic_energy": "O 43%, K 29%, As 26%"}, {"frequency_cm-1": 44, "symmetry": "A″ (∥ b)", "relative_intensity": 0, "raman_active": true, "kinetic_energy": "O 59%, K 32%", "motion": "shifts H₂O groups"}, {"frequency_cm-1": 45, "symmetry": "A′ (⊥ b)", "relative_intensity": 0, "raman_active": true, "kinetic_energy": "O 50%, K 24%, As 22%"}, {"frequency_cm-1": 46, "symmetry": "A′ (⊥ b)", "relative_intensity": 0, "raman_active": true, "kinetic_energy": "O 55%, K 31%"}, {"frequency_cm-1": 67, "symmetry": "A″ (∥ b)", "relative_intensity": 0, "raman_active": true, "kinetic_energy": "O 47%, K 37%"}, {"frequency_cm-1": 70, "symmetry": "A′ (⊥ b)", "relative_intensity": 0, "raman_active": true, "kinetic_energy": "O 49%, K 45%"}, {"frequency_cm-1": 73, "symmetry": "A″ (∥ b)", "relative_intensity": 0, "raman_active": true, "kinetic_energy": "O 56%, K 35%"}, {"frequency_cm-1": 75, "symmetry": "A′ (⊥ b)", "relative_intensity": 0, "raman_active": true, "kinetic_energy": "O 49%, K 33%"}, {"frequency_cm-1": 78, "symmetry": "A″ (∥ b)", "relative_intensity": 0, "raman_active": true, "kinetic_energy": "O 59%, K 33%"}, {"frequency_cm-1": 84, "symmetry": "A′ (⊥ b)", "relative_intensity": 0, "raman_active": true, "kinetic_energy": "O 46%, K 40%"}, {"frequency_cm-1": 86, "symmetry": "A″ (∥ b)", "relative_intensity": 0, "raman_active": true, "kinetic_energy": "O 42%, K 38%, As 18%"}, {"frequency_cm-1": 88, "symmetry": "A′ (⊥ b)", "relative_intensity": 0, "raman_active": true, "kinetic_energy": "O 56%, K 34%"}, {"frequency_cm-1": 91, "symmetry": "A′ (⊥ b)", "relative_intensity": 0, "raman_active": true, "kinetic_energy": "O 84%"}, {"frequency_cm-1": 95, "symmetry": "A″ (∥ b)", "relative_intensity": 0, "raman_active": true, "kinetic_energy": "O 42%, K 35%, As 21%"}, {"frequency_cm-1": 97, "symmetry": "A″ (∥ b)", "relative_intensity": 0, "raman_active": true, "kinetic_energy": "O 66%, K 28%"}, {"frequency_cm-1": 100, "symmetry": "A′ (⊥ b)", "relative_intensity": 0, "raman_active": true, "kinetic_energy": "K 71%, O 26%"}, {"frequency_cm-1": 106, "symmetry": "A″ (∥ b)", "relative_intensity": 0, "raman_active": true, "kinetic_energy": "O 55%, K 37%"}, {"frequency_cm-1": 116, "symmetry": "A′ (⊥ b)", "relative_intensity": 0, "raman_active": true, "kinetic_energy": "O 47%, K 45%"}, {"frequency_cm-1": 119, "symmetry": "A″ (∥ b)", "relative_intensity": 0, "raman_active": true, "kinetic_energy": "O 60%, K 32%"}, {"frequency_cm-1": 120, "symmetry": "A′ (⊥ b)", "relative_intensity": 0, "raman_active": true, "kinetic_energy": "O 69%, K 26%"}, {"frequency_cm-1": 121, "symmetry": "A″ (∥ b)", "relative_intensity": 0, "raman_active": true, "kinetic_energy": "O 54%, K 39%"}, {"frequency_cm-1": 125, "symmetry": "A″ (∥ b)", "relative_intensity": 0, "raman_active": true, "kinetic_energy": "O 81%", "motion": "shifts H₂O groups"}, {"frequency_cm-1": 131, "symmetry": "A″ (∥ b)", "relative_intensity": 0, "raman_active": true, "kinetic_energy": "O 55%, K 35%"}, {"frequency_cm-1": 137, "symmetry": "A′ (⊥ b)", "relative_intensity": 0, "raman_active": true, "kinetic_energy": "O 62%, K 32%", "motion": "shifts H₂O groups"}, {"frequency_cm-1": 146, "symmetry": "A′ (⊥ b)", "relative_intensity": 0, "raman_active": true, "kinetic_energy": "O 64%, K 26%"}, {"frequency_cm-1": 152, "symmetry": "A″ (∥ b)", "relative_intensity": 0, "raman_active": true, "kinetic_energy": "O 78%", "motion": "shifts H₂O groups"}, {"frequency_cm-1": 154, "symmetry": "A′ (⊥ b)", "relative_intensity": 0, "raman_active": true, "kinetic_energy": "O 88%", "motion": "shifts H₂O groups"}, {"frequency_cm-1": 158, "symmetry": "A′ (⊥ b)", "relative_intensity": 0, "raman_active": true, "kinetic_energy": "O 71%, K 23%", "motion": "shifts H₂O groups"}, {"frequency_cm-1": 159, "symmetry": "A″ (∥ b)", "relative_intensity": 0, "raman_active": true, "kinetic_energy": "O 87%", "motion": "shifts H₂O groups"}, {"frequency_cm-1": 160, "symmetry": "A′ (⊥ b)", "relative_intensity": 0, "raman_active": true, "kinetic_energy": "O 79%", "motion": "shifts H₂O groups"}, {"frequency_cm-1": 164, "symmetry": "A″ (∥ b)", "relative_intensity": 0, "raman_active": true, "kinetic_energy": "O 72%, K 20%"}, {"frequency_cm-1": 171, "symmetry": "A″ (∥ b)", "relative_intensity": 0, "raman_active": true, "kinetic_energy": "O 73%, K 21%", "motion": "shifts H₂O groups"}, {"frequency_cm-1": 173, "symmetry": "A′ (⊥ b)", "relative_intensity": 0, "raman_active": true, "kinetic_energy": "O 83%", "motion": "shifts H₂O groups"}, {"frequency_cm-1": 176, "symmetry": "A′ (⊥ b)", "relative_intensity": 0, "raman_active": true, "kinetic_energy": "O 77%, K 17%", "motion": "shifts H₂O groups"}, {"frequency_cm-1": 180, "symmetry": "A′ (⊥ b)", "relative_intensity": 0, "raman_active": true, "kinetic_energy": "O 79%", "motion": "shifts H₂O groups"}, {"frequency_cm-1": 181, "symmetry": "A″ (∥ b)", "relative_intensity": 0, "raman_active": true, "kinetic_energy": "O 80%", "motion": "shifts H₂O groups"}, {"frequency_cm-1": 185, "symmetry": "A″ (∥ b)", "relative_intensity": 0, "raman_active": true, "kinetic_energy": "O 80%", "motion": "shifts H₂O groups"}, {"frequency_cm-1": 189, "symmetry": "A′ (⊥ b)", "relative_intensity": 0, "raman_active": true, "kinetic_energy": "O 73%", "motion": "shifts H₂O groups"}, {"frequency_cm-1": 194, "symmetry": "A″ (∥ b)", "relative_intensity": 0, "raman_active": true, "kinetic_energy": "O 70%, K 18%", "motion": "shifts H₂O groups"}, {"frequency_cm-1": 198, "symmetry": "A″ (∥ b)", "relative_intensity": 0, "raman_active": true, "kinetic_energy": "O 77%, K 16%", "motion": "shifts H₂O groups"}, {"frequency_cm-1": 198, "symmetry": "A′ (⊥ b)", "relative_intensity": 0, "raman_active": true, "kinetic_energy": "O 81%", "motion": "shifts H₂O groups"}, {"frequency_cm-1": 204, "symmetry": "A′ (⊥ b)", "relative_intensity": 0, "raman_active": true, "kinetic_energy": "O 81%", "motion": "shifts H₂O groups"}, {"frequency_cm-1": 211, "symmetry": "A″ (∥ b)", "relative_intensity": 2, "raman_active": true, "kinetic_energy": "O 77%", "motion": "shifts H₂O groups"}, {"frequency_cm-1": 218, "symmetry": "A′ (⊥ b)", "relative_intensity": 0, "raman_active": true, "kinetic_energy": "O 77%", "motion": "shifts H₂O groups"}, {"frequency_cm-1": 221, "symmetry": "A″ (∥ b)", "relative_intensity": 0, "raman_active": true, "kinetic_energy": "O 87%", "motion": "shifts H₂O groups"}, {"frequency_cm-1": 223, "symmetry": "A″ (∥ b)", "relative_intensity": 0, "raman_active": true, "kinetic_energy": "O 85%", "motion": "shifts H₂O groups"}, {"frequency_cm-1": 229, "symmetry": "A′ (⊥ b)", "relative_intensity": 3, "raman_active": true, "kinetic_energy": "O 86%", "motion": "shifts H₂O groups"}, {"frequency_cm-1": 238, "symmetry": "A′ (⊥ b)", "relative_intensity": 0, "raman_active": true, "kinetic_energy": "O 88%", "motion": "shifts H₂O groups"}, {"frequency_cm-1": 241, "symmetry": "A′ (⊥ b)", "relative_intensity": 0, "raman_active": true, "kinetic_energy": "O 81%", "motion": "shifts H₂O groups"}, {"frequency_cm-1": 241, "symmetry": "A″ (∥ b)", "relative_intensity": 0, "raman_active": true, "kinetic_energy": "O 81%", "motion": "shifts H₂O groups"}, {"frequency_cm-1": 250, "symmetry": "A″ (∥ b)", "relative_intensity": 0, "raman_active": true, "kinetic_energy": "O 84%", "motion": "shifts H₂O groups"}, {"frequency_cm-1": 255, "symmetry": "A″ (∥ b)", "relative_intensity": 0, "raman_active": true, "kinetic_energy": "O 81%", "motion": "shifts H₂O groups"}, {"frequency_cm-1": 258, "symmetry": "A′ (⊥ b)", "relative_intensity": 0, "raman_active": true, "kinetic_energy": "O 82%", "motion": "shifts H₂O groups"}, {"frequency_cm-1": 275, "symmetry": "A″ (∥ b)", "relative_intensity": 1, "raman_active": true, "kinetic_energy": "O 89%", "motion": "shifts H₂O groups"}, {"frequency_cm-1": 279, "symmetry": "A′ (⊥ b)", "relative_intensity": 0, "raman_active": true, "kinetic_energy": "O 91%", "motion": "shifts H₂O groups"}, {"frequency_cm-1": 293, "symmetry": "A″ (∥ b)", "relative_intensity": 0, "raman_active": true, "kinetic_energy": "O 87%", "motion": "shifts H₂O groups"}, {"frequency_cm-1": 295, "symmetry": "A′ (⊥ b)", "relative_intensity": 0, "raman_active": true, "kinetic_energy": "O 86%", "motion": "shifts H₂O groups"}, {"frequency_cm-1": 329, "symmetry": "A′ (⊥ b)", "relative_intensity": 2, "raman_active": true, "kinetic_energy": "O 92%", "motion": "bends HAsO₄ groups"}, {"frequency_cm-1": 333, "symmetry": "A″ (∥ b)", "relative_intensity": 0, "raman_active": true, "kinetic_energy": "O 93%", "motion": "bends HAsO₄ groups"}, {"frequency_cm-1": 340, "symmetry": "A″ (∥ b)", "relative_intensity": 0, "raman_active": true, "kinetic_energy": "O 87%", "motion": "bends HAsO₄ groups"}, {"frequency_cm-1": 343, "symmetry": "A′ (⊥ b)", "relative_intensity": 0, "raman_active": true, "kinetic_energy": "O 90%", "motion": "bends HAsO₄ groups"}, {"frequency_cm-1": 379, "symmetry": "A′ (⊥ b)", "relative_intensity": 3, "raman_active": true, "kinetic_energy": "O 78%, As 17%", "motion": "bends HAsO₄ groups"}, {"frequency_cm-1": 382, "symmetry": "A″ (∥ b)", "relative_intensity": 0, "raman_active": true, "kinetic_energy": "O 80%", "motion": "bends HAsO₄ groups"}, {"frequency_cm-1": 391, "symmetry": "A′ (⊥ b)", "relative_intensity": 6, "raman_active": true, "kinetic_energy": "O 83%", "motion": "bends HAsO₄ groups"}, {"frequency_cm-1": 397, "symmetry": "A′ (⊥ b)", "relative_intensity": 2, "raman_active": true, "kinetic_energy": "O 78%, As 16%", "motion": "bends HAsO₄ groups"}, {"frequency_cm-1": 397, "symmetry": "A″ (∥ b)", "relative_intensity": 0, "raman_active": true, "kinetic_energy": "O 79%", "motion": "bends HAsO₄ groups"}, {"frequency_cm-1": 401, "symmetry": "A″ (∥ b)", "relative_intensity": 0, "raman_active": true, "kinetic_energy": "O 82%", "motion": "bends HAsO₄ groups"}, {"frequency_cm-1": 545, "symmetry": "A′ (⊥ b)", "relative_intensity": 4, "raman_active": true, "kinetic_energy": "H 97%", "motion": "turns H₂O groups"}, {"frequency_cm-1": 546, "symmetry": "A″ (∥ b)", "relative_intensity": 0, "raman_active": true, "kinetic_energy": "H 95%", "motion": "turns H₂O groups"}, {"frequency_cm-1": 580, "symmetry": "A′ (⊥ b)", "relative_intensity": 3, "raman_active": true, "kinetic_energy": "H 96%", "motion": "turns H₂O groups"}, {"frequency_cm-1": 583, "symmetry": "A″ (∥ b)", "relative_intensity": 2, "raman_active": true, "kinetic_energy": "H 96%", "motion": "turns H₂O groups"}, {"frequency_cm-1": 611, "symmetry": "A″ (∥ b)", "relative_intensity": 2, "raman_active": true, "kinetic_energy": "H 96%", "motion": "turns H₂O groups"}, {"frequency_cm-1": 613, "symmetry": "A′ (⊥ b)", "relative_intensity": 4, "raman_active": true, "kinetic_energy": "H 95%", "motion": "turns H₂O groups"}, {"frequency_cm-1": 634, "symmetry": "A′ (⊥ b)", "relative_intensity": 1, "raman_active": true, "kinetic_energy": "H 96%", "motion": "turns H₂O groups"}, {"frequency_cm-1": 639, "symmetry": "A′ (⊥ b)", "relative_intensity": 2, "raman_active": true, "kinetic_energy": "H 94%", "motion": "turns H₂O groups"}, {"frequency_cm-1": 639, "symmetry": "A″ (∥ b)", "relative_intensity": 2, "raman_active": true, "kinetic_energy": "H 92%", "motion": "turns H₂O groups"}, {"frequency_cm-1": 650, "symmetry": "A″ (∥ b)", "relative_intensity": 5, "raman_active": true, "kinetic_energy": "H 96%", "motion": "turns H₂O groups"}, {"frequency_cm-1": 663, "symmetry": "A′ (⊥ b)", "relative_intensity": 7, "raman_active": true, "kinetic_energy": "H 95%", "motion": "turns H₂O groups"}, {"frequency_cm-1": 666, "symmetry": "A′ (⊥ b)", "relative_intensity": 6, "raman_active": true, "kinetic_energy": "H 91%", "motion": "turns H₂O groups"}, {"frequency_cm-1": 667, "symmetry": "A″ (∥ b)", "relative_intensity": 1, "raman_active": true, "kinetic_energy": "H 94%", "motion": "turns H₂O groups"}, {"frequency_cm-1": 672, "symmetry": "A″ (∥ b)", "relative_intensity": 3, "raman_active": true, "kinetic_energy": "H 88%", "motion": "turns H₂O groups"}, {"frequency_cm-1": 679, "symmetry": "A′ (⊥ b)", "relative_intensity": 3, "raman_active": true, "kinetic_energy": "H 82%, O 16%", "motion": "turns H₂O groups"}, {"frequency_cm-1": 687, "symmetry": "A″ (∥ b)", "relative_intensity": 0, "raman_active": true, "kinetic_energy": "H 92%", "motion": "turns H₂O groups"}, {"frequency_cm-1": 689, "symmetry": "A′ (⊥ b)", "relative_intensity": 1, "raman_active": true, "kinetic_energy": "H 93%", "motion": "turns H₂O groups"}, {"frequency_cm-1": 696, "symmetry": "A″ (∥ b)", "relative_intensity": 0, "raman_active": true, "kinetic_energy": "H 73%, O 24%", "motion": "turns H₂O groups"}, {"frequency_cm-1": 703, "symmetry": "A′ (⊥ b)", "relative_intensity": 3, "raman_active": true, "kinetic_energy": "O 61%, H 26%", "motion": "stretches As–O"}, {"frequency_cm-1": 707, "symmetry": "A″ (∥ b)", "relative_intensity": 0, "raman_active": true, "kinetic_energy": "O 45%, H 44%"}, {"frequency_cm-1": 731, "symmetry": "A″ (∥ b)", "relative_intensity": 0, "raman_active": true, "kinetic_energy": "H 84%", "motion": "turns H₂O groups"}, {"frequency_cm-1": 734, "symmetry": "A′ (⊥ b)", "relative_intensity": 2, "raman_active": true, "kinetic_energy": "H 93%", "motion": "turns H₂O groups"}, {"frequency_cm-1": 760, "symmetry": "A′ (⊥ b)", "relative_intensity": 0, "raman_active": true, "kinetic_energy": "H 90%", "motion": "turns H₂O groups"}, {"frequency_cm-1": 762, "symmetry": "A″ (∥ b)", "relative_intensity": 3, "raman_active": true, "kinetic_energy": "H 91%", "motion": "turns H₂O groups"}, {"frequency_cm-1": 778, "symmetry": "A″ (∥ b)", "relative_intensity": 0, "raman_active": true, "kinetic_energy": "H 95%", "motion": "turns H₂O groups"}, {"frequency_cm-1": 786, "symmetry": "A′ (⊥ b)", "relative_intensity": 0, "raman_active": true, "kinetic_energy": "H 93%", "motion": "turns H₂O groups"}, {"frequency_cm-1": 791, "symmetry": "A′ (⊥ b)", "relative_intensity": 3, "raman_active": true, "kinetic_energy": "H 64%, O 29%", "motion": "turns H₂O groups"}, {"frequency_cm-1": 796, "symmetry": "A″ (∥ b)", "relative_intensity": 0, "raman_active": true, "kinetic_energy": "H 86%", "motion": "turns H₂O groups"}, {"frequency_cm-1": 802, "symmetry": "A′ (⊥ b)", "relative_intensity": 8, "raman_active": true, "kinetic_energy": "O 48%, H 45%"}, {"frequency_cm-1": 810, "symmetry": "A″ (∥ b)", "relative_intensity": 0, "raman_active": true, "kinetic_energy": "O 56%, H 37%", "motion": "stretches As–O"}, {"frequency_cm-1": 828, "symmetry": "A′ (⊥ b)", "relative_intensity": 6, "raman_active": true, "kinetic_energy": "O 51%, H 41%", "motion": "stretches As–O"}, {"frequency_cm-1": 830, "symmetry": "A″ (∥ b)", "relative_intensity": 0, "raman_active": true, "kinetic_energy": "H 76%, O 23%", "motion": "turns H₂O groups"}, {"frequency_cm-1": 832, "symmetry": "A′ (⊥ b)", "relative_intensity": 0, "raman_active": true, "kinetic_energy": "H 85%", "motion": "turns H₂O groups"}, {"frequency_cm-1": 836, "symmetry": "A″ (∥ b)", "relative_intensity": 6, "raman_active": true, "kinetic_energy": "O 58%, H 29%", "motion": "stretches As–O antisymmetrically"}, {"frequency_cm-1": 844, "symmetry": "A′ (⊥ b)", "relative_intensity": 3, "raman_active": true, "kinetic_energy": "H 45%, O 44%"}, {"frequency_cm-1": 846, "symmetry": "A″ (∥ b)", "relative_intensity": 0, "raman_active": true, "kinetic_energy": "H 54%, O 37%"}, {"frequency_cm-1": 858, "symmetry": "A′ (⊥ b)", "relative_intensity": 2, "raman_active": true, "kinetic_energy": "H 67%, O 30%", "motion": "turns H₂O groups"}, {"frequency_cm-1": 864, "symmetry": "A″ (∥ b)", "relative_intensity": 2, "raman_active": true, "kinetic_energy": "H 77%, O 21%", "motion": "turns H₂O groups"}, {"frequency_cm-1": 886, "symmetry": "A′ (⊥ b)", "relative_intensity": 4, "raman_active": true, "kinetic_energy": "H 61%, O 32%", "motion": "turns H₂O groups"}, {"frequency_cm-1": 889, "symmetry": "A″ (∥ b)", "relative_intensity": 9, "raman_active": true, "kinetic_energy": "H 61%, O 33%", "motion": "turns H₂O groups"}, {"frequency_cm-1": 922, "symmetry": "A′ (⊥ b)", "relative_intensity": 5, "raman_active": true, "kinetic_energy": "H 90%", "motion": "turns H₂O groups"}, {"frequency_cm-1": 932, "symmetry": "A″ (∥ b)", "relative_intensity": 0, "raman_active": true, "kinetic_energy": "H 83%", "motion": "turns H₂O groups"}, {"frequency_cm-1": 986, "symmetry": "A′ (⊥ b)", "relative_intensity": 2, "raman_active": true, "kinetic_energy": "H 96%"}, {"frequency_cm-1": 989, "symmetry": "A″ (∥ b)", "relative_intensity": 0, "raman_active": true, "kinetic_energy": "H 95%"}, {"frequency_cm-1": 1016, "symmetry": "A′ (⊥ b)", "relative_intensity": 3, "raman_active": true, "kinetic_energy": "H 97%", "motion": "turns H₂O groups"}, {"frequency_cm-1": 1019, "symmetry": "A″ (∥ b)", "relative_intensity": 0, "raman_active": true, "kinetic_energy": "H 97%", "motion": "turns H₂O groups"}, {"frequency_cm-1": 1272, "symmetry": "A′ (⊥ b)", "relative_intensity": 3, "raman_active": true, "kinetic_energy": "H 94%", "motion": "bends HAsO₄ groups"}, {"frequency_cm-1": 1274, "symmetry": "A″ (∥ b)", "relative_intensity": 1, "raman_active": true, "kinetic_energy": "H 94%", "motion": "bends HAsO₄ groups"}, {"frequency_cm-1": 1628, "symmetry": "A′ (⊥ b)", "relative_intensity": 2, "raman_active": true, "kinetic_energy": "H 94%", "motion": "bends H₂O groups"}, {"frequency_cm-1": 1629, "symmetry": "A″ (∥ b)", "relative_intensity": 0, "raman_active": true, "kinetic_energy": "H 94%", "motion": "bends H₂O groups"}, {"frequency_cm-1": 1639, "symmetry": "A″ (∥ b)", "relative_intensity": 0, "raman_active": true, "kinetic_energy": "H 94%", "motion": "bends H₂O groups"}, {"frequency_cm-1": 1642, "symmetry": "A′ (⊥ b)", "relative_intensity": 0, "raman_active": true, "kinetic_energy": "H 94%", "motion": "bends H₂O groups"}, {"frequency_cm-1": 1656, "symmetry": "A″ (∥ b)", "relative_intensity": 0, "raman_active": true, "kinetic_energy": "H 94%", "motion": "bends H₂O groups"}, {"frequency_cm-1": 1658, "symmetry": "A′ (⊥ b)", "relative_intensity": 1, "raman_active": true, "kinetic_energy": "H 94%", "motion": "bends H₂O groups"}, {"frequency_cm-1": 1662, "symmetry": "A′ (⊥ b)", "relative_intensity": 0, "raman_active": true, "kinetic_energy": "H 94%", "motion": "bends H₂O groups"}, {"frequency_cm-1": 1663, "symmetry": "A″ (∥ b)", "relative_intensity": 0, "raman_active": true, "kinetic_energy": "H 94%", "motion": "bends H₂O groups"}, {"frequency_cm-1": 1704, "symmetry": "A′ (⊥ b)", "relative_intensity": 2, "raman_active": true, "kinetic_energy": "H 94%", "motion": "bends H₂O groups"}, {"frequency_cm-1": 1712, "symmetry": "A″ (∥ b)", "relative_intensity": 2, "raman_active": true, "kinetic_energy": "H 94%", "motion": "bends H₂O groups"}, {"frequency_cm-1": 1715, "symmetry": "A″ (∥ b)", "relative_intensity": 0, "raman_active": true, "kinetic_energy": "H 94%", "motion": "bends H₂O groups"}, {"frequency_cm-1": 1718, "symmetry": "A′ (⊥ b)", "relative_intensity": 3, "raman_active": true, "kinetic_energy": "H 94%", "motion": "bends H₂O groups"}, {"frequency_cm-1": 3014, "symmetry": "A′ (⊥ b)", "relative_intensity": 30, "raman_active": true, "kinetic_energy": "H 94%", "motion": "stretches O–H"}, {"frequency_cm-1": 3016, "symmetry": "A″ (∥ b)", "relative_intensity": 58, "raman_active": true, "kinetic_energy": "H 94%", "motion": "stretches O–H"}, {"frequency_cm-1": 3198, "symmetry": "A′ (⊥ b)", "relative_intensity": 13, "raman_active": true, "kinetic_energy": "H 94%", "motion": "stretches O–H"}, {"frequency_cm-1": 3201, "symmetry": "A″ (∥ b)", "relative_intensity": 4, "raman_active": true, "kinetic_energy": "H 94%", "motion": "stretches O–H"}, {"frequency_cm-1": 3224, "symmetry": "A′ (⊥ b)", "relative_intensity": 100, "raman_active": true, "kinetic_energy": "H 94%", "motion": "stretches O–H"}, {"frequency_cm-1": 3248, "symmetry": "A″ (∥ b)", "relative_intensity": 8, "raman_active": true, "kinetic_energy": "H 95%", "motion": "stretches O–H"}, {"frequency_cm-1": 3298, "symmetry": "A′ (⊥ b)", "relative_intensity": 20, "raman_active": true, "kinetic_energy": "H 96%", "motion": "stretches O–H symmetrically"}, {"frequency_cm-1": 3305, "symmetry": "A″ (∥ b)", "relative_intensity": 3, "raman_active": true, "kinetic_energy": "H 94%", "motion": "stretches O–H"}, {"frequency_cm-1": 3314, "symmetry": "A′ (⊥ b)", "relative_intensity": 28, "raman_active": true, "kinetic_energy": "H 92%", "motion": "stretches O–H antisymmetrically"}, {"frequency_cm-1": 3320, "symmetry": "A″ (∥ b)", "relative_intensity": 30, "raman_active": true, "kinetic_energy": "H 93%", "motion": "stretches O–H"}, {"frequency_cm-1": 3391, "symmetry": "A″ (∥ b)", "relative_intensity": 1, "raman_active": true, "kinetic_energy": "H 96%", "motion": "stretches O–H symmetrically"}, {"frequency_cm-1": 3392, "symmetry": "A′ (⊥ b)", "relative_intensity": 15, "raman_active": true, "kinetic_energy": "H 96%", "motion": "stretches O–H symmetrically"}, {"frequency_cm-1": 3412, "symmetry": "A″ (∥ b)", "relative_intensity": 14, "raman_active": true, "kinetic_energy": "H 95%", "motion": "stretches O–H"}, {"frequency_cm-1": 3415, "symmetry": "A′ (⊥ b)", "relative_intensity": 7, "raman_active": true, "kinetic_energy": "H 94%", "motion": "stretches O–H"}, {"frequency_cm-1": 3428, "symmetry": "A′ (⊥ b)", "relative_intensity": 54, "raman_active": true, "kinetic_energy": "H 93%", "motion": "stretches O–H"}, {"frequency_cm-1": 3433, "symmetry": "A″ (∥ b)", "relative_intensity": 6, "raman_active": true, "kinetic_energy": "H 93%", "motion": "stretches O–H antisymmetrically"}, {"frequency_cm-1": 3455, "symmetry": "A′ (⊥ b)", "relative_intensity": 20, "raman_active": true, "kinetic_energy": "H 94%", "motion": "stretches O–H"}, {"frequency_cm-1": 3463, "symmetry": "A″ (∥ b)", "relative_intensity": 8, "raman_active": true, "kinetic_energy": "H 94%", "motion": "stretches O–H"}, {"frequency_cm-1": 3472, "symmetry": "A′ (⊥ b)", "relative_intensity": 25, "raman_active": true, "kinetic_energy": "H 93%", "motion": "stretches O–H"}, {"frequency_cm-1": 3475, "symmetry": "A″ (∥ b)", "relative_intensity": 44, "raman_active": true, "kinetic_energy": "H 93%", "motion": "stretches O–H antisymmetrically"}, {"frequency_cm-1": 3483, "symmetry": "A′ (⊥ b)", "relative_intensity": 9, "raman_active": true, "kinetic_energy": "H 94%", "motion": "stretches O–H"}, {"frequency_cm-1": 3489, "symmetry": "A″ (∥ b)", "relative_intensity": 0, "raman_active": true, "kinetic_energy": "H 94%", "motion": "stretches O–H"}, {"frequency_cm-1": 3527, "symmetry": "A′ (⊥ b)", "relative_intensity": 25, "raman_active": true, "kinetic_energy": "H 95%", "motion": "stretches O–H"}, {"frequency_cm-1": 3542, "symmetry": "A″ (∥ b)", "relative_intensity": 0, "raman_active": true, "kinetic_energy": "H 95%", "motion": "stretches O–H"}, {"frequency_cm-1": 3570, "symmetry": "A′ (⊥ b)", "relative_intensity": 14, "raman_active": true, "kinetic_energy": "H 93%", "motion": "stretches O–H"}, {"frequency_cm-1": 3572, "symmetry": "A″ (∥ b)", "relative_intensity": 1, "raman_active": true, "kinetic_energy": "H 93%", "motion": "stretches O–H antisymmetrically"}]}, "ground_state": {"method": "r²SCAN", "program": "dft", "energy_above_hull_meV_per_atom": 0, "magnetic_order": "none"}, "notes_on_the_results": {"notes": ["The Born charges, as means over directions and each element's atoms, are 1.16 for K, 0.58 for H, 2.97 for As and −1.28 for O. A line's dipole needn't follow from the mean Born charges, since their principal values run from 0.18 to 1.49 for H and from −2.19 to −0.77 for O."]}, "run_times": {"this_property": ["r²SCAN DFPT Γ-point phonons, permittivity and Born charges with their ground state (52 atoms, 18 k-points, further k-points of its own for the field's response): 6.6 min on 16 vCPUs (Intel Xeon)."]}}